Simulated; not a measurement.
{"formula": "BP", "space_group": "F-43m", "property": "a dopant's or impurity's charge states, levels and formation energy", "of": {"defect": "Er on B's site"}, "series": ["Guests on B's site in BP (F-43m)", "Er on B's site in different crystals"], "results": {"r²SCAN": {"method": {"name": "r²SCAN supercell at one k-point, searched from several starting structures in PBEsol, corrected for its size, and set against HSE06's band edges, with the energies of the states that are stable or nearly so from a larger supercell of 128 atoms at four k-points, with the 4f electrons of Er held in the core, as many as Er³⁺ has", "program": "VASP 6.6.1 for the supercells and the alignment of the band edges, and our DFT code for the host's permittivities, gap in HSE06 and competing phases, with our own scripts for the search, the relaxations and the size correction", "known_error": "As it's run here, against 16 measured levels of s and p elements on a site (12 in Si or Ge), this method was 0.09 eV off on average, or 7% of the gap (34% at worst), where guessing mid-gap is 31% off. That passed our mark. It gave no value for 2 more. The tests of the method as it's run here weren't blind: the calculation, and our rules for which values count, were refined after results on those cases had been seen, though nothing was fitted to them. Any level at which the 4f shell of Er gains or loses an electron is missing, and so is any charge that needs one. Formation energies were checked only for 8 interstitial 3d metals in Si, and were 0.43 eV (16%) from measured ones on average, and mostly too low.", "formation_energies": "They are VASP's, all raised by 0.07 eV, which is our DFT code's difference from it on single points at a charge of 0, each with its own elements. That is because VASP's PAW files here are lighter."}, "values": {"host_band_gap_in_HSE06_eV": 1.96, "stable_charges": [1, 0], "transition_levels": [{"charges": "+1/0", "above_valence_band_eV": 0.41, "below_conduction_band_eV": 1.55}], "formation_energy_with_fermi_level_at_valence_band_top_eV": {"+2": 7.63, "+1": 7.47, "0": 7.88, "-1": 10.7}, "formation_energy_with_fermi_level_in_mid_gap_eV": 7.88, "growth_for_these_energies": {"favours_the_defect": "most", "chemical_potentials_from_elements_at_0_K_eV": {"Er": -2.96, "B": -0.26}, "in_equilibrium_with": ["solid ErP from the Materials Project"]}, "unpaired_electrons_outside_4f_shells": {"+1": 1, "0": 0}, "capture_of_a_carrier": {"check_of_the_relaxation_energy": {"method": "r²SCAN in VASP, on its own structures, corrected for each cell's size", "in_the_first_supercell_at_one_k_point_eV": 0.15, "in_128_atoms_with_four_k_points_eV": 0.17}, "charge_before": 1, "captures": "electron", "zero_phonon_line_eV": 1.55, "relaxation_energy_eV": 0.15, "mean_phonon_energy_meV": 53, "huang_rhys_factor": 2.8, "classical_barrier_to_nonradiative_capture_eV": 3.24, "emission_peak_if_radiative_eV": 1.4, "emission_width_at_300_K_eV": 0.24}}, "bader_charges": {"method": "Bader's partition of r²SCAN's density in our DFT code, on VASP's structures and spins, in units of e. They are usually much smaller than formal charges.", "by_the_cell's_charge": {"+1": {"guest": 1.56, "atom_that_it_replaces": 0.67, "nearest_neighbours": [{"element": "B", "count": 4, "mean_charge": 0.5, "in_the_perfect_crystal": 0.67}, {"element": "P", "count": 4, "mean_charge": -0.85, "in_the_perfect_crystal": -0.67}]}, "0": {"guest": 1.56, "atom_that_it_replaces": 0.67, "nearest_neighbours": [{"element": "B", "count": 4, "mean_charge": 0.49, "in_the_perfect_crystal": 0.67}, {"element": "P", "count": 4, "mean_charge": -0.86, "in_the_perfect_crystal": -0.67}]}}}, "second_code": {"method": "Our DFT code repeated the stable states in r²SCAN as single points on VASP's structures and spins, with its own PAW files and its own energies of the elements. It then searched each for a lower electronic state, with the spin free and the atoms held. The structures, the band edges, any change in a larger supercell and any hydrogen-like estimate are taken from the first calculation, so those aren't checked.", "levels_above_valence_band": {"(+1/0)": {"VASP_eV": 0.41, "dft_eV": 0.4, "difference_as_percent_of_the_gap": -0.8}}, "formation_energy_from_the_elements_in_mid_gap": {"VASP_eV": 5.11, "dft_eV": 5.19, "difference_as_percent": 1.4}, "search_by_charge": {"+1": "It found no state more than 0.05 eV lower.", "0": "It found no state more than 0.05 eV lower."}}, "g0w0": {"method": "Our DFT code ran G₀W₀ from r²SCAN, without spin–orbit coupling, on the host's own cell, with a k-mesh of 5×5×5, and on the defect's closed shells, with the supercell's 54 sites and one k-point. A closed shell's quasiparticle gives the level with the atoms held, and our own code corrects that for the cell's size, taking its charge as a point. VASP's energy of the relaxation that follows is added where an electron leaves, and subtracted where one arrives. A level that takes several electrons at once is the mean of its steps. These levels weren't converged in the cell's size or checked against measurements, and a d or f level can depend strongly on the functional from which G₀W₀ starts.", "host's_gap_eV": 2.16, "levels": {"(+1/0)": {"r²SCAN's_level_as_percent_of_HSE06's_gap": 21, "G₀W₀'s_level_above_its_valence_band_eV": 0.4, "as_percent_of_its_gap": 19, "steps": [{"from_charge": 0, "to_charge": 1, "G₀W₀'s_level_with_the_atoms_held_eV": 0.84, "r²SCAN's_relaxation_energy_eV": 0.12, "change_in_a_larger_supercell_eV": -0.56}]}}}}, "HSE06": {"method": {"name": "HSE06 supercell at one k-point, with the atoms relaxed from where r²SCAN left them after a search in PBEsol, and corrected for its size, with r²SCAN's changes of energy in a larger supercell of 128 atoms at four k-points, with the 4f electrons of Er held in the core, as many as Er³⁺ has", "program": "Our DFT code, after the semilocal runs in VASP 6.6.1, with our own scripts for the search, the relaxations and the size correction", "known_error": "As it's run here, against 18 measured levels of s and p elements on a site (13 in Si or Ge), this method was 0.08 eV off on average, or 9% of the gap (36% at worst), and mostly too high, where guessing mid-gap is 32% off. That passed our mark. The tests of the method as it's run here weren't blind: the calculation, and our rules for which values count, were refined after results on those cases had been seen, though nothing was fitted to them. Any level at which the 4f shell of Er gains or loses an electron is missing, and so is any charge that needs one."}, "values": {"host_band_gap_eV": 1.96, "stable_charges": [1, 0], "transition_levels": [{"charges": "+1/0", "above_valence_band_eV": 0.29, "below_conduction_band_eV": 1.67}], "capture_of_a_carrier": {"check_of_the_relaxation_energy": {"method": "r²SCAN in VASP, on its own structures, corrected for each cell's size", "in_the_first_supercell_at_one_k_point_eV": 0.15, "in_128_atoms_with_four_k_points_eV": 0.17}, "charge_before": 1, "captures": "electron", "zero_phonon_line_eV": 1.67, "relaxation_energy_eV": 0.14, "mean_phonon_energy_meV": 52, "huang_rhys_factor": 2.7, "classical_barrier_to_nonradiative_capture_eV": 4.11, "emission_peak_if_radiative_eV": 1.53, "emission_width_at_300_K_eV": 0.23}}}, "DD-RSH-CAM": {"method": {"name": "DD-RSH-CAM supercell at one k-point, with the atoms relaxed from where r²SCAN left them after a search in PBEsol, and corrected for its size, with r²SCAN's changes of energy in a larger supercell of 128 atoms at four k-points, with the 4f electrons of Er held in the core, as many as Er³⁺ has", "program": "Our DFT code, after the semilocal runs in VASP 6.6.1, with our own scripts for the search, the relaxations and the size correction", "known_error": "As it's run here, against 16 measured levels of s and p elements on a site (13 in Si or Ge), this method was 0.10 eV off on average, or 10% of the gap (42% at worst), and mostly too high, where guessing mid-gap is 31% off. That passed our mark. It gave no value for 2 more. The tests of the method as it's run here weren't blind: the calculation, and our rules for which values count, were refined after results on those cases had been seen, though nothing was fitted to them. Any level at which the 4f shell of Er gains or loses an electron is missing, and so is any charge that needs one."}, "values": {"host_band_gap_eV": 1.95, "stable_charges": [1, 0], "transition_levels": [{"charges": "+1/0", "above_valence_band_eV": 0.3, "below_conduction_band_eV": 1.65}], "capture_of_a_carrier": {"check_of_the_relaxation_energy": {"method": "r²SCAN in VASP, on its own structures, corrected for each cell's size", "in_the_first_supercell_at_one_k_point_eV": 0.15, "in_128_atoms_with_four_k_points_eV": 0.17}, "charge_before": 1, "captures": "electron", "zero_phonon_line_eV": 1.65, "relaxation_energy_eV": 0.15, "mean_phonon_energy_meV": 51, "huang_rhys_factor": 2.9, "classical_barrier_to_nonradiative_capture_eV": 3.73, "emission_peak_if_radiative_eV": 1.5, "emission_width_at_300_K_eV": 0.24}}}}, "agreement": "The functionals r²SCAN, HSE06 and DD-RSH-CAM agree that this defect can turn positive (a donor level), and that it is stable at a charge of +1 and 0. A level counts here however deep it is, and needn't dope the crystal. The one level that can be compared is (+1/0): r²SCAN, HSE06 and DD-RSH-CAM put it 21%, 15% and 15% of the way up their gaps, and differ by 6% of the gap. These results aren't independent: the hybrids start from r²SCAN's structures and spins, or from each other's, and try no other charge, and r²SCAN takes HSE06's band edges.", "formation_energy_from_the_elements_in_mid_gap": {"about": "The guest comes from its element at 0 K, and any atom that it replaces returns to its own, so no compound limits their chemical potentials. The Fermi level is in the middle of HSE06's gap, and each method has its own lowest charge there. The elements have r²SCAN's structures and magnetic orders in each method, but for weak moments and moves worth under 0.05 eV, and any change that r²SCAN found in a larger supercell is added in each. Unless it's noted otherwise, the r²SCAN and rev-vdW-DF2 values are VASP's, shifted by our DFT code's difference from it on single points in r²SCAN. The HSE06 value comes from the same code and supercells as its levels, with no dispersion forces. The rev-vdW-DF2 value comes from single points in VASP on r²SCAN's structures and spins, at each charge within 0.5 eV of the lowest in r²SCAN. HSE06's and rev-vdW-DF2's formation energies haven't been checked against measurements. The 4f electrons of Er are held in the core, in the metal too, which may move all these values alike by some tenths of an eV.", "r²SCAN": {"program": "VASP, shifted towards our DFT code", "charge": 0, "energy_eV": 5.19}, "HSE06": {"program": "our DFT code", "charge": 0, "energy_eV": 5.26, "by_charge_with_fermi_level_at_valence_band_top_eV": {"+1": 4.97, "0": 5.26}}, "rev-vdW-DF2": {"program": "VASP, shifted towards our DFT code", "charge": 0, "energy_eV": 5.02}, "agreement": {"on_the_sign": "they agree", "spread_eV": 0.24, "spread_as_percent_of_the_mean_size": 5}}, "explaining_quantities": {"about": "These are for the first supercell, and the charges that came out stable, except those whose energy is only an estimate. Each functional relaxes from the last one's structure, and stops once it's predicted to gain under 8 meV more (16 in r²SCAN, after its first step), so distances may be a few hundredths of an Å off its own minimum, or still the last one's. One k-point can split bonds that should be equal, by as much as 6% for a soft centre in a narrow gap, and so a splitting of that size doesn't show a real distortion. A guest's move off its site may be false too. Orbitals are Kohn–Sham ones at the supercell's one k-point, which misses the band edges, and count from that functional's own valence-band top with no correction for the cell's charge, so they aren't transition levels. The nearest atoms needn't all be bonded.", "host_band_edges_on_r²SCAN's_structure_with_the_mean_potentials_aligned": {"r²SCAN": {"valence_band_top_eV": 0.0, "conduction_band_bottom_eV": 1.44}, "HSE06": {"valence_band_top_eV": -0.38, "conduction_band_bottom_eV": 1.58}}, "host_static_permittivity_in_r²SCAN_principal_values": [8.8, 8.8, 8.8], "r²SCAN": {"moments_and_shares": "within VASP's atomic spheres", "nearest_atoms_of_the_replaced_atom_Å": {"P": [1.96, 1.96, 1.97, 1.97]}, "by_charge": {"+1": {"nearest_atoms_Å": {"P": [2.41, 2.42, 2.56, 2.58], "B": [2.76, 2.76, 2.77, 2.78]}, "guest_off_its_site_Å": 0.81, "largest_move_of_a_host_atom_Å": 0.79, "the_cell's_moment_μB": 1, "moment_on_the_guest_μB": 0.07, "highest_filled_orbital": {"eV": 0.37, "percent_on_the_guest": 14}, "lowest_empty_orbital": {"eV": 0.98, "percent_on_the_guest": 19}}, "0": {"nearest_atoms_Å": {"P": [2.45, 2.45, 2.57, 2.58, 3.03, 3.05], "B": [2.76, 2.77, 2.78, 2.79]}, "guest_off_its_site_Å": 0.81, "largest_move_of_a_host_atom_Å": 0.84, "the_cell's_moment_μB": 0, "highest_filled_orbital": {"eV": 0.64, "percent_on_the_guest": 15}, "lowest_empty_orbital": {"eV": 2.07, "percent_on_the_guest": 10}}}}, "HSE06": {"moments_and_shares": "Hirshfeld's and Voronoi's, in our DFT code", "nearest_atoms_of_the_replaced_atom_Å": {"P": [1.96, 1.96, 1.97, 1.97]}, "by_charge": {"+1": {"nearest_atoms_Å": {"P": [2.43, 2.43, 2.59, 2.59, 3.01, 3.01], "B": [2.76, 2.76, 2.76, 2.77]}, "guest_off_its_site_Å": 0.82, "largest_move_of_a_host_atom_Å": 0.82, "the_cell's_moment_μB": 1, "moment_on_the_guest_μB": 0.04, "highest_filled_orbital": {"eV": 0.44, "percent_on_the_guest": 4}, "lowest_empty_orbital": {"eV": 1.41, "percent_on_the_guest": 6}}, "0": {"nearest_atoms_Å": {"P": [2.46, 2.47, 2.58, 2.59, 3.04, 3.05], "B": [2.77, 2.77, 2.78, 2.78]}, "guest_off_its_site_Å": 0.81, "largest_move_of_a_host_atom_Å": 0.86, "the_cell's_moment_μB": 0, "highest_filled_orbital": {"eV": 0.68, "percent_on_the_guest": 4}, "lowest_empty_orbital": {"eV": 2.62, "percent_on_the_guest": 2}}}}, "DD-RSH-CAM": {"moments_and_shares": "Hirshfeld's and Voronoi's, in our DFT code", "nearest_atoms_of_the_replaced_atom_Å": {"P": [1.96, 1.96, 1.97, 1.97]}, "by_charge": {"+1": {"nearest_atoms_Å": {"P": [2.43, 2.43, 2.58, 2.59, 3.01, 3.02], "B": [2.76, 2.76, 2.76, 2.77]}, "guest_off_its_site_Å": 0.82, "largest_move_of_a_host_atom_Å": 0.82, "the_cell's_moment_μB": 1, "moment_on_the_guest_μB": 0.04, "highest_filled_orbital": {"eV": 0.43, "percent_on_the_guest": 4}, "lowest_empty_orbital": {"eV": 1.47, "percent_on_the_guest": 5}}, "0": {"nearest_atoms_Å": {"P": [2.47, 2.48, 2.59, 2.59, 3.03, 3.04], "B": [2.76, 2.76, 2.77, 2.78]}, "guest_off_its_site_Å": 0.82, "largest_move_of_a_host_atom_Å": 0.88, "the_cell's_moment_μB": 0, "highest_filled_orbital": {"eV": 0.63, "percent_on_the_guest": 4}, "lowest_empty_orbital": {"eV": 2.61, "percent_on_the_guest": 1}}}}}, "structure": {"host": {"relaxed_in": "r²SCAN", "relaxed_by": "our DFT code", "cell": {"a": 4.536}, "sites": [["B", "4a", 0, 0, 0], ["P", "4c", 0.25, 0.25, 0.25]], "starting_structure": "a measured one from the Crystallography Open Database"}, "defect_in_r²SCAN": {"supercell_vectors_Å": [[-6.804, 0.0, 6.804], [0.0, 6.804, 6.804], [-6.804, 6.804, 0.0]], "the_16_nearest_atoms_from_the_guest_by_charge_Å": {"+1": [["P", 1.65, 1.63, 0.66], ["P", -1.63, -1.66, 0.66], ["P", -1.16, 1.14, -1.98], ["P", 1.17, -1.17, -1.98], ["B", 0.01, 2.32, 1.49], ["B", -2.32, -0.02, 1.49], ["B", 2.34, -0.01, 1.49], ["B", 0.0, -2.35, 1.49], ["P", -1.11, 1.11, 2.57], ["P", 1.13, -1.13, 2.57], ["B", -2.26, 2.26, -0.82], ["B", 2.28, -2.29, -0.82], ["B", 2.32, 2.3, -0.96], ["B", -2.31, -2.33, -0.96], ["P", -1.12, 3.4, 0.3], ["P", -3.4, 1.12, 0.3]], "0": [["P", -1.64, -1.67, 0.73], ["P", 1.67, 1.64, 0.73], ["P", -1.15, 1.15, -1.99], ["P", 1.18, -1.17, -1.97], ["B", -2.31, 0.0, 1.51], ["B", 0.0, 2.32, 1.51], ["B", 2.34, -0.03, 1.51], ["B", 0.03, -2.34, 1.51], ["P", -1.11, 1.12, 2.59], ["P", 1.14, -1.14, 2.59], ["B", -2.26, 2.26, -0.82], ["B", 2.29, -2.29, -0.82], ["B", -2.28, -2.31, -0.93], ["B", 2.31, 2.29, -0.93], ["P", -3.39, 1.12, 0.31], ["P", -1.12, 3.4, 0.31]]}}}, "notes": {"on all the methods": ["Charges from +2 to −2 were calculated, in a supercell of 54 atoms whose images lie 9.6 Å apart. There, at one mean-value k-point, away from Γ, VASP relaxed 41 defect structures with PBEsol, and then, with r²SCAN, the best at each charge that the defect held. A relaxation stops, often at its first step in the second functional, once it is predicted to gain under 4 meV more in the first or 8 meV in the second (16 after its first step), and that gain is counted. One that runs out of steps may have up to 50 meV left. The size correction (after Kumagai and Oba) uses a static permittivity of 8.8. Of the structures in PBEsol, 20 began from random distortions, at charges of +2, +1 and 0. Where PBEsol left other forms near the best there, the lowest few were relaxed in r²SCAN too. Last, five in PBEsol began from the best structure of a nearby charge. That stage found no clearly lower state that is counted.", "The 4f electrons of Er are held in the core, so any band edge, level or trapping that they would bring is left out.", "An electron that might trap itself beside it wasn't sought.", "At a charge of +2 and +1 the larger supercell changed the energy by far more than is usual, so the two cells may have relaxed to different structures, and the energies and levels there are less sure. The capture's numbers may then be far off, since its energy includes that change, and its relaxation is the first cell's.", "Only the nearest neighbours are listed, so longer bonds may be left out.", "Every value leaves out spin–orbit coupling, which in r²SCAN hardly changes the host's gap.", "The host was relaxed with its symmetry kept. On a coarser k-mesh that both codes took, VASP's gap with the supercell's PAW files differs from our DFT code's in HSE06 by −0.009 eV (−0.5%), and in DD-RSH-CAM by +0.012 eV (+0.6%).", "DD-RSH-CAM's share of exact exchange comes from the electronic permittivity in r²SCAN, and wasn't made self-consistent. Fitted to the screening in the random-phase approximation on r²SCAN's bands, its inverse range is 1.42 Å⁻¹.", "The search can still miss a lower structure. In 91 settled defects of a random sample, twelve further random starting structures at each charge that they held lowered the least energy at some Fermi level by over 0.1 eV in 11, in r²SCAN's first supercell. The median of those falls was 0.4 eV (17% of the gap), and the largest 1.9 eV. Counting unstable charges too, 27 of 424 states fell by over 0.1 eV. This record's values include no such further random structures.", "To scale any error here, 0.1 eV is 5.1% of this crystal's gap in HSE06. The tests and other runs of ours that the methods' notes cite mostly used earlier builds of the programs."], "on r²SCAN": ["Aligned by the mean electrostatic potential, HSE06's valence-band top lies 0.38 eV below r²SCAN's, and its conduction-band bottom 0.14 eV above r²SCAN's, whose gap is 1.44 eV with the supercell's settings. Unless it is said below, a deep level stays put while those edges move, so its depth changes by that edge's shift.", "With r²SCAN, VASP also relaxed the states that are stable or nearly so in a larger supercell, of 128 atoms whose images lie 12.8 Å apart, and corrected them likewise. That changed their energies by +1.17 eV at +2, +0.68 eV at +1 and +0.11 eV at 0. In that cell they and the perfect crystal were last relaxed with four k-points in place of one, which by itself changed their energies by up to 0.32 eV. The results include those changes, while the structures and the relaxation that follows a capture are the first cell's. Any other charge takes the change of the nearest one that was repeated. Counting from the valence-band top, the first cell alone gave (+2/+1) at 0.34 eV; (+1/0) at 0.98 eV. A still larger cell might move (+1/0) and the formation energy by up to as much again, either way.", "At a charge of 0, it has 4 P at 2.45 to 2.58 Å and 4 B at 2.76 to 2.79 Å, where B had 4 P at 1.96 Å, and lies 0.8 Å off the site, and 2 P atoms have moved 0.8 Å away from the defect's site, and two P have formed a bond of 2.51 Å. At a charge of +1, with one unpaired electron and 71% of the atoms' spin on two P, two B and one Er, it has 4 P at 2.41 to 2.58 Å and 4 B at 2.77 Å, where B had 4 P at 1.96 Å, and lies 0.8 Å off the site, and 2 P atoms have moved 0.8 Å away from the defect's site, and two P have formed a bond of 2.51 Å.", "At a charge of +1 the defect can capture an electron from the conduction-band bottom, which frees 1.55 eV. The atoms then move, by 0.8 amu^½ Å in mass-weighted distance, and give 0.15 eV to phonons, so the emission peaks at 1.40 eV. By the forces that set off that motion, the phonons' mean energy is 53 meV, and so the Huang–Rhys factor is 2.8. That makes the band 0.21 eV wide at half its height in the cold, and 0.24 eV at 300 K. The two states' parabolas cross 3.2 eV up, which is the classical barrier to capture without light. Any error in HSE06's gap passes into these energies. Stiff modes rule the phonons' mean energy, so the Huang–Rhys factor is a lower bound. This isn't the light of a transition within Er's own d or f shells, which wasn't calculated. In our tests of an earlier version of this method in GaN, emission peaks were 0.15 to 0.9 eV too low, or 4 to 26% of its gap.", "With the Fermi level at the valence-band top, the formation energy is 13.63 eV at a charge of −2. By these runs that charge is never stable, and in a larger cell the defect may not keep it.", "The supercell's shape and volume were held, and the strain around this Er reaches its images, so the formation energies may be too high or too low.", "At a charge of −1, where it isn't stable, the last carriers may be the band's own, which only so small a cell holds near the defect.", "The chemical potentials rest on energies at 0 K in r²SCAN, by our DFT code, of the elements, the host and any competing phases, each relaxed within its symmetry and searched for lower magnetic states in small cells. Those phases were picked from lists of known and predicted crystals by earlier calculations and learned potentials' estimates, so one may have been missed. Unmeasured cells that seem to be only the host with a little of the guest weren't counted.", "The formation energy depends only on the difference between the two chemical potentials, and other pairs may give the same.", "In our DFT code's runs too the 4f electrons of Er were held in the core, which can put a potential that is counted from the metal some tenths of an eV off."], "on HSE06": ["Our DFT code then relaxed the perfect cell and five of the defect's structures in HSE06, on the same lattice. The perfect cell's atoms hardly moved. The valence-band top is the perfect cell's highest level, moved by HSE06's step from its k-point to the true top, and the gap of 2.0 eV is HSE06's by our DFT code.", "At each structure's end our DFT code searched for a lower electronic state, with the net spin free. The atoms were held in that search, so it can miss a state that is lower only once they have moved. For the states that count it found none more than 0.03 eV lower.", "With r²SCAN, VASP also relaxed the states that are stable or nearly so in a larger supercell, of 128 atoms whose images lie 12.8 Å apart, and corrected them likewise. That changed their energies by +1.17 eV at +2, +0.68 eV at +1 and +0.11 eV at 0. In that cell they and the perfect crystal were last relaxed with four k-points in place of one, which by itself changed their energies by up to 0.32 eV. HSE06 wasn't run in that cell, and its energies at those charges are given the same changes. A still larger cell might move a level by up to as much again, either way. Any other charge takes the change of the nearest one that was repeated.", "As the Fermi level rises through the gap, the defect's charge goes from +1 to 0. (+1/0) lies 0.29 eV above the valence-band top and 1.67 eV below the conduction-band bottom. No negative state was found to be stable in the gap.", "Counting from the valence-band top, the study from r²SCAN's energies, in the same gap, has (+1/0) at 0.41 eV.", "At a charge of 0, it has 4 P at 2.46 to 2.59 Å and 4 B at 2.78 Å, where B had 4 P at 1.96 Å, and lies 0.8 Å off the site, and 2 P atoms have moved 0.9 Å away from the defect's site, and two P have formed a bond of 2.51 Å. At a charge of +1, with one unpaired electron and 54% of the atoms' spin on three P and two B, it has 4 P at 2.43 to 2.59 Å and 4 B at 2.76 Å, where B had 4 P at 1.96 Å, and lies 0.8 Å off the site, and 2 P atoms have moved 0.8 Å away from the defect's site, and two P have formed a bond of 2.49 Å.", "The defect's own relaxation in HSE06 gained 0.02 eV at +2, 0.01 eV at +1, 0.01 eV at 0, 0.01 eV at −1 and 0.02 eV at −2.", "At a charge of +1 the defect can capture an electron from the conduction-band bottom, which frees 1.67 eV. The atoms then move, by 0.9 amu^½ Å in mass-weighted distance, and give 0.14 eV to phonons, so the emission peaks at 1.53 eV. By the forces that set off that motion, the phonons' mean energy is 52 meV, and so the Huang–Rhys factor is 2.7. That makes the band 0.20 eV wide at half its height in the cold, and 0.23 eV at 300 K. The two states' parabolas cross 4.1 eV up, which is the classical barrier to capture without light. Any error in HSE06's gap passes into these energies. Stiff modes rule the phonons' mean energy, so the Huang–Rhys factor is a lower bound. This isn't the light of a transition within Er's own d or f shells, which wasn't calculated. This hybrid's light, as it's calculated here, wasn't checked against measurement."], "on DD-RSH-CAM": ["Our DFT code then relaxed the perfect cell and five of the defect's structures in DD-RSH-CAM, on the same lattice. The perfect cell's atoms hardly moved. The valence-band top is the perfect cell's highest level, moved by DD-RSH-CAM's step from its k-point to the true top, and the gap of 2.0 eV is DD-RSH-CAM's by our DFT code. DD-RSH-CAM's share of exact exchange falls from 100% at short range to 11% at long range, which is the inverse of the crystal's electronic permittivity, and is half way between at 0.3 Å.", "At each structure's end our DFT code searched for a lower electronic state, with the net spin free. The atoms were held in that search, so it can miss a state that is lower only once they have moved. For the states that count it found none more than 0.03 eV lower.", "With r²SCAN, VASP also relaxed the states that are stable or nearly so in a larger supercell, of 128 atoms whose images lie 12.8 Å apart, and corrected them likewise. That changed their energies by +1.17 eV at +2, +0.68 eV at +1 and +0.11 eV at 0. In that cell they and the perfect crystal were last relaxed with four k-points in place of one, which by itself changed their energies by up to 0.32 eV. DD-RSH-CAM wasn't run in that cell, and its energies at those charges are given the same changes. A still larger cell might move a level by up to as much again, either way. Any other charge takes the change of the nearest one that was repeated.", "As the Fermi level rises through the gap, the defect's charge goes from +1 to 0. (+1/0) lies 0.30 eV above the valence-band top and 1.65 eV below the conduction-band bottom. No negative state was found to be stable in the gap.", "Counting from the valence-band top, the study from r²SCAN's energies, in HSE06's gap of 2.0 eV, has (+1/0) at 0.41 eV. That puts (+1/0) 1.55 eV below HSE06's conduction-band bottom.", "At a charge of 0, it has 4 P at 2.47 to 2.59 Å and 4 B at 2.77 Å, where B had 4 P at 1.96 Å, and lies 0.8 Å off the site, and 2 P atoms have moved 0.9 Å away from the defect's site, and two P have formed a bond of 2.49 Å. At a charge of +1, with one unpaired electron and 53% of the atoms' spin on three P and two B, it has 4 P at 2.43 to 2.59 Å and 4 B at 2.76 Å, where B had 4 P at 1.96 Å, and lies 0.8 Å off the site, and 2 P atoms have moved 0.8 Å away from the defect's site, and two P have formed a bond of 2.49 Å.", "The defect's own relaxation in DD-RSH-CAM gained 0.03 eV at +2, 0.02 eV at +1, 0.02 eV at 0, 0.02 eV at −1 and 0.02 eV at −2.", "At a charge of +1 the defect can capture an electron from the conduction-band bottom, which frees 1.65 eV. The atoms then move, by 0.9 amu^½ Å in mass-weighted distance, and give 0.15 eV to phonons, so the emission peaks at 1.50 eV. By the forces that set off that motion, the phonons' mean energy is 51 meV, and so the Huang–Rhys factor is 2.9. That makes the band 0.21 eV wide at half its height in the cold, and 0.24 eV at 300 K. The two states' parabolas cross 3.7 eV up, which is the classical barrier to capture without light. Any error in DD-RSH-CAM's gap passes into these energies. Stiff modes rule the phonons' mean energy, so the Huang–Rhys factor is a lower bound. This isn't the light of a transition within Er's own d or f shells, which wasn't calculated. This hybrid's light, as it's calculated here, wasn't checked against measurement."]}, "run_times": ["HSE06 single point, with a search for lower states, in our DFT code, 2 runs (54 atoms): 38 to 80 s each on 8 vCPUs (Intel Xeon).", "HSE06 relaxation, with a search for lower states, in our DFT code, 6 runs (54 atoms): 42 to 346 s each on 8 vCPUs (Intel Xeon).", "HSE06 band edges of the host in our DFT code (2 atoms): 9 s on 16 vCPUs (Intel Xeon).", "DD-RSH-CAM single point, with a search for lower states, in our DFT code, 2 runs (54 atoms): 113 to 134 s each on 8 vCPUs (Intel Xeon).", "DD-RSH-CAM relaxation, with a search for lower states, in our DFT code, 6 runs (54 atoms): 48 to 527 s each on 8 vCPUs (AMD EPYC, Intel Xeon).", "DD-RSH-CAM band edges of the host in our DFT code (2 atoms): 11 s on 16 vCPUs (Intel Xeon).", "HSE06 single point of a reference in our DFT code, 2 runs (2 to 12 atoms): 21 to 65 s each on 8 vCPUs (AMD EPYC, Intel Xeon).", "r²SCAN single point, with a search for lower states, in our DFT code, 3 runs (54 atoms): 23 to 121 s each on 8 vCPUs (Intel Xeon).", "r²SCAN single point of a reference in our DFT code, 2 runs (2 to 12 atoms): 3 to 5 s each on 8 vCPUs (AMD EPYC).", "G₀W₀ of the host in our DFT code (2 atoms): 6 s on 16 vCPUs (AMD EPYC).", "G₀W₀ of a doped supercell in our DFT code (54 atoms): 24 s on 16 vCPUs (Intel Xeon)."]}